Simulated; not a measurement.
{"formula": "ScHfZr2As4", "space_group": "P2/m", "property": "orbital make-up of the electronic states", "method": {"name": "r²SCAN, with Löwdin's projections of the states", "program": "our DFT code", "known_error": "In our tests on 61 crystals, our DFT code and VASP agreed within 0.05 eV on a centre and 1 point on a share nine times in ten, but another choice of orbitals often changes a share by 10 to 60% of itself, and typically moves a centre by 0.1 eV, or by 0.3 for an early metal's d and 0.7 for a metal's p."}, "notes": ["Our DFT code projects the states on free atoms' orbitals, made orthogonal by Löwdin's method, and our own script averages over energy, so counts and shares are approximate.", "A shell's centre is the mean energy of the middle 80% of its filled states, over all its element's atoms, and its marks are the means around their 10% and 90% points. Its count includes its share of the bonds, so a formally empty shell has one too.", "Energies are from the Fermi level, and states are counted down to −17 eV. A shell may have gaps between its marks, so its centre is a mean and needn't be a level. Weight in a distant band can pull a mark far out, and the centre too.", "Densities of states are of both spins, and are converged to about 5%, except beside narrow peaks and in dips. Those at the Fermi level are averaged over about 0.1 eV, so beside a steep edge they take in its tail.", "The rest of the states lies in shells that aren't named, such as most elements' outer s, or in no orbital, as between the atoms. Most metals' empty p shells aren't projected on, so their neighbours' counts and shares take in part of that weight.", "The d shell of Sc is wide enough to take in part of the neighbours' states, so its weight in the filled states and at the Fermi level can be too high.", "These states are calculated without spin–orbit coupling, which would split Hf 5d."], "values": {"filled_shells": {"Sc 3d": {"electrons_per_atom": 1.9, "centre_eV": -3.22, "lower_mark_eV": null, "upper_mark_eV": -0.6}, "Hf 5d": {"electrons_per_atom": 3.0, "centre_eV": null, "lower_mark_eV": null, "upper_mark_eV": -0.7}, "Zr 4d": {"electrons_per_atom": 3.0, "centre_eV": -3.32, "lower_mark_eV": null, "upper_mark_eV": -0.4}, "As 4s": {"electrons_per_atom": 1.5, "centre_eV": -11.94, "lower_mark_eV": -12.7, "upper_mark_eV": -10.7}, "As 4p": {"electrons_per_atom": 3.9, "centre_eV": -3.97, "lower_mark_eV": -5.6, "upper_mark_eV": -2.3}}, "states_at_the_fermi_level_per_eV_per_atom": 0.43, "mean_states_per_eV_per_atom_in_ranges_from_the_fermi_level": {"−1.5 to 0 eV": 0.25, "−0.3 to 0 eV": 0.39, "0 to 0.3 eV": 0.47, "0 to 1.5 eV": 0.72}, "shares_at_the_fermi_level_percent": {"Zr 4d": 54, "Hf 5d": 17, "As 4p": 13, "Sc 3d": 11, "As 4s": 1, "the rest": 5}, "states_at_the_fermi_level_per_eV_per_atom_of_its_element": {"Sc 3d": 0.38, "Hf 5d": 0.57, "Zr 4d": 0.92, "As 4s": 0.008, "As 4p": 0.11}}, "structure": {"cell": {"a": 6.66, "b": 3.84, "c": 6.677, "beta": 109.31}, "sites": [["Sc", "1a", 0, 0, 0], ["Hf", "1e", 0.5, 0.5, 0], ["Zr", "1f", 0, 0.5, 0.5], ["Zr", "1g", 0.5, 0, 0.5], ["As", "2m", 0.2518, 0, 0.7543], ["As", "2n", 0.2492, 0.5, 0.2462]], "relaxed_in": "r²SCAN", "starting_structure": "a calculated one from the Alexandria database"}, "ground_state": {"method": "r²SCAN", "program": "our DFT code", "energy_above_hull_meV_per_atom": 41, "magnetic_order": "none"}, "notes_on_the_results": {"notes": ["Part of Hf 5d lies far down, among the s bands, which pull its lower mark down to −9.5 eV, and can pull its centre too, which comes out at −3.81 eV, so neither is given as a value.", "Part of Sc 3d lies far down, among the s bands, which pull its lower mark down to −8.2 eV, so that isn't given as a value.", "Part of Zr 4d lies far down, among the s bands, which pull its lower mark down to −8.3 eV, so that isn't given as a value.", "Within 1.5 eV of the Fermi level the density of states, per eV and atom and averaged over about 0.1 eV, is highest (1.16) at the upper end of that range. Within 1.5 eV of the Fermi level it is lowest (0.11) at the lower end of that range."]}, "run_times": {"this_property": ["Our DFT code, r²SCAN single point with density of states (8 atoms, 324 k-points, 2,057-point k-mesh for the density of states): 33 s on 16 vCPUs (AMD EPYC)."]}}